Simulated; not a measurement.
{"formula": "V4C2PS", "space_group": "P-6m2", "property": "a calculation that gave no result", "of": {"calculation": "the spins' linear response", "settings": {"transition": "Curie", "functional": "r2SCAN"}}, "method": {"name": "the spins' linear response, for the crystal as relaxed in r²SCAN", "program": "dft"}, "caution": "The crystal's structure or ground state is in some doubt; see the notes after the results.", "structure": {"cell": {"a": 3.092, "c": 10.736}, "sites": [["V", "2g", 0, 0, 0.3449], ["V", "2h", "1/3", "2/3", 0.1525], ["C", "2i", "2/3", "1/3", 0.2507], ["P", "1a", 0, 0, 0], ["S", "1d", "1/3", "2/3", 0.5]], "relaxed_in": "r²SCAN", "starting_structure": "a calculated one from the Open Quantum Materials Database"}, "ground_state": {"method": "r²SCAN", "program": "dft", "energy_above_hull_meV_per_atom": 65, "magnetic_order": "ferromagnetic", "kind_of_order_is_decided_in_this_method": false}, "notes_on_the_results": {"notes": ["The calculation in r²SCAN gave no ordering temperature. In this calculation the moments die, so there is nothing to couple.", "The remaining notes are on the crystal's structure and ground state.", "DFT often gives a metal weak moments that the real one lacks, so this one's may not be real."]}, "run_times": {"this_calculation": ["r²SCAN single point (8 atoms, 243 k-points, spin-polarised, light settings): 9 s on 4 vCPUs (AMD EPYC)."]}}